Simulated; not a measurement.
{"property": "capture of carriers at a defect's level", "host": "bixbyite In₂O₃", "formula": "In2O3", "space_group": "Ia-3", "defect": "N on a site of O next to W on a site of In", "symbol": "N_O–W_In", "level": "(+3/+2)", "lies_on": "site 2 of In's 2 kinds (6 O at a mean 2.19 Å in the crystal)", "series": ["Capture at the levels of N_O–W_In in bixbyite In₂O₃", "Capture at the (+3/+2) level of N_O in bixbyite In₂O₃, alone and with a neighbouring defect", "Capture at the (+3/+2) level of W_In in bixbyite In₂O₃, alone and with a neighbouring defect"], "method": "Every value is calculated by DFT, and not measured, in our plane-wave PAW DFT code. Each is under its method's name: the screened hybrid HSE06; DD-r²SCAN, which is r²SCAN with a share of 1/ε∞ = 0.232 of unscreened exact exchange; the middle-range hybrid HISS; or plain r²SCAN, whose gap is too narrow. The cell has 160 sites, on r²SCAN's lattice, with one mean-value k-point and smooth cutoffs centred on 510 eV (HSE06 and HISS) and 540 eV (DD-r²SCAN and r²SCAN). Each charge's start came from a search of many sites, shapes and spins in r²SCAN and HSE06, on an earlier build. HSE06 relaxed those starts. To find two states that a downhill path joins, one charge's structure is then given the other charge and relaxed. Each method relaxed both states at those spins, and followed each along the line through the minima, with closed shells kept unpolarised. Lower electronic states were searched for at both minima's structures, and not at the other points. The points take a looser SCF tolerance than the default, which moved a test's energy by under 0.2 meV. Where the carrier leaves its orbital on the defect, the difference of the two curves is extended as a straight line. Levels have Kumagai and Oba's correction (Phys. Rev. B 89, 195205), and count from that method's own band edges. The ions beyond the cell are added, as a second vibration that a point charge displaces, to the relaxation energies, Huang–Rhys factors, light, barriers and cross-sections. Cross-sections follow Alkauskas, Yan and Van de Walle (Phys. Rev. B 90, 075202), on each method's anharmonic curves. All take HSE06's electron–phonon coupling with the bands within 26 meV of the edge, uncorrected for the cell's charge, and a point charge's Sommerfeld factor at HSE06's harmonic mean mass. That analysis is by our own code. There is no spin–orbit coupling, dispersion term, vibrational entropy or narrowing of the gap by vibrations.", "lab_check": {"result": "This kind missed most of the marks that were set before it was compared with measurements. Only its levels passed. The figures are HSE06's, mostly for Si, Ge and GaN, and no gate oxide or silicon nitride was checked.", "levels": "Passed in HSE06 and DD-r²SCAN, and missed in the other two. 55 of 57 were found, and missed by 0.13 eV on average (10% of the gap), and by up to 0.67. DD-r²SCAN's missed by 0.13, HISS's by 0.18 and r²SCAN's by 0.28. Differences within a host missed by 0.14 eV, which is 90% of their mean size, though those over 0.2 eV had the right sign in 93% of pairs. The only three in oxides (Ga₂O₃ and ZnO) were all about 0.4 eV too shallow (34 to 71% of their depth). HSE06's gaps of GaN and AlN are 8% too narrow, and the other hybrids' 5 to 16% too wide. Oxides' gaps may be further off.", "relaxation_energies": "Missed. 20 were too large by 0.17 eV on average (53% of the measured mean), as an offset and not a factor, and the other hybrids' were larger still. In GaN about 0.07 eV of that comes from how the measured ones are defined. Changes within a host were good to 28%, and those over 0.1 eV had the right sign in 96% of pairs. Ten phonon energies were 37% too low, largely as they leave out the ions beyond the cell.", "light": "Missed. All 16 energies were too low, by 0.45 eV on average (17%; DD-r²SCAN's missed by 12% and HISS's by 11%) and by up to 1.3 in ZnO, though changes over 0.2 eV within a host all had the right sign. Ten widths in GaN were within 11% on average, but their order was unreliable.", "cross_sections": "Missed badly. 30 of 44 got a value. The 16 that release under three times their relaxation energy were off by a median factor of 10, and by up to 10⁵. The other 14 were off by a median factor of about 6,000, and by up to 10¹⁰ or more, nearly all too low, as were all 7 at attractive centres.", "barriers": "Missed. The cross-sections' own had a value for only 11, which missed by 0.02 eV on average, or as much as their size. Of the 16 classical barriers on the curves, 8 were under 0.1 eV, and the rest were 0.12 to 2.3 eV. So a high barrier or a small cross-section here doesn't show that the real capture is slow."}, "known_error": "A random sample, of 69 levels of 25 defects, was repeated in HSE06 in a cell about twice as large, at one k-point. In gaps over 2 eV the levels moved by 0.3% of the gap on average, the relaxation energies by 1.5% of their mean and the barriers by 5% of theirs. In narrower gaps those were 1.3%, 7% and 27%, the last mostly in a few cases. Cross-sections typically moved under twofold, but at worst by over 10⁵ (in Ge). By the later, fuller set of those repeats, about one in nine distances between the minima, and one in seven Huang–Rhys factors, moved by 10% or more. Searching 26 crossings in all coordinates changed their barriers by about 20% of their mean, and lowered 5 by over 0.1 eV. In a small cell, VASP's HSE06 repeated 172 sums of the two relaxation energies to 0.3% of their mean in the wider gaps, and to 0.5% in the narrower. In one more it ended in another electronic state, and was 55% higher. A barrier that rests on an extended curve is rough. Searching 61 defects again, with three times the random moves, found a lower state at 7 of their 183 stable charges (4%).", "definitions": "Q is the mass-weighted distance along the straight line from the higher charge's minimum (x = 0) to the lower's (x = 1). A charge's relaxation energy is its energy at the other's structure above its own minimum. Its phonon energy is from the cell's curvature along Q about that minimum, and its Huang–Rhys factor counts the phonons in its relaxation. A barrier on the curves is the least classical energy at which the two states meet, with the carrier at its band's edge. Tunnelling or a crossing off the line can make a real activation energy far lower, and a repulsive centre's field adds to it. Marcus's is (released − λ)²/4λ, for the mean relaxation energy λ, where the two are within twofold. A capture is inverted if it releases more than the final charge's relaxation energy. Light's energies are vertical ones, between the level and that band's edge. They're given where they lie in the gap and both charges keep the carrier on the defect, and don't show that it glows. A width is at half height, for a Gaussian. It takes one vibration along the line for all those in the cell, and so is narrower than they would give wherever soft and stiff ones both take part. A cross-section is for direct capture by many phonons alone, into one final structure, and is the coefficient over √(3kT/m), with the density-of-states mass. It leaves out capture through excited or hydrogen-like states, other vibrations, Auger capture and light, so a real one can be far larger. The carrier is taken to be in its band, though many oxides trap holes by themselves. A host's atom between the sites, with an empty site beside it, has sometimes just swung aside by about 1 Å, with its bonds whole. A small v is a vacancy.", "notes_with_values_in_HSE06_unless_they_name_another_method": ["In this host HSE06 traps a hole with no defect, about 0.12 eV from its band's edge. So a defect binds one only by as much as its level is deeper than that.", "Some of these results are doubtful; see the notes after them."], "band_gap_eV": {"HSE06": 2.6, "DD-r²SCAN": 3.52, "HISS": 3.55, "r²SCAN": 1.67}, "level_above_valence_band_eV": {"HSE06": 0.26, "DD-r²SCAN": 0.78, "HISS": 0.77, "r²SCAN": -0.38}, "distance_between_the_minima_u½Å": {"HSE06": 3.42, "DD-r²SCAN": 3.54, "HISS": 3.59, "r²SCAN": 3.18}, "longest_move_of_an_atom_Å": {"HSE06": 0.21, "DD-r²SCAN": 0.22, "HISS": 0.23, "r²SCAN": 0.19}, "part_of_each_relaxation_energy_from_ions_beyond_the_cell_eV": 0.22, "states": [{"charge": 3, "net_spin_μB": 1, "structure_in_HSE06": "One N lies 0.32 Å from a 4-fold site of O, with 1 W at 1.91 Å, 3 In at 2.36 to 2.58 Å and 5 O at 2.39 to 2.93 Å. One W lies on a 6-fold site of In, with 5 O at 1.87 to 2.10 Å and 1 N at 1.91 Å. Those two atoms are 1.91 Å apart.", "relaxation_is_a_rough_one_from_an_extended_curve_in": "HSE06 and r²SCAN", "relaxation_energy_eV": {"HSE06": 1.15, "DD-r²SCAN": 1.25, "HISS": 1.39, "r²SCAN": 0.9}, "phonon_energy_meV": {"HSE06": 27, "DD-r²SCAN": 28, "HISS": 29, "r²SCAN": 25}, "Huang_Rhys_factor": {"HSE06": 37.0, "DD-r²SCAN": 40.0, "HISS": 44.0, "r²SCAN": 30.0}}, {"charge": 2, "net_spin_μB": 0, "structure_in_HSE06": "One N lies on a 4-fold site of O, with 1 W at 1.78 Å, 3 In at 2.33 to 2.39 Å and 6 O at 2.65 to 2.98 Å. One W lies on a 6-fold site of In, with 1 N at 1.78 Å and 5 O at 1.89 to 2.31 Å. Those two atoms are 1.78 Å apart.", "relaxation_energy_eV": {"HSE06": 1.47, "DD-r²SCAN": 1.58, "HISS": 1.69, "r²SCAN": 1.25}, "phonon_energy_meV": {"HSE06": 32, "DD-r²SCAN": 32, "HISS": 33, "r²SCAN": 31}, "Huang_Rhys_factor": {"HSE06": 42.0, "DD-r²SCAN": 45.0, "HISS": 47.0, "r²SCAN": 36.0}}], "electron_capture": {"reaction": "N_O–W_In(+3) + e⁻ → N_O–W_In(+2)", "centre": "attractive", "energy_released_eV": {"HSE06": 2.34, "DD-r²SCAN": 2.74, "HISS": 2.77, "r²SCAN": 2.05}, "barrier_rests_on_an_extended_curve_in": "r²SCAN", "Marcus's_barrier_eV": {"HSE06": 0.21, "DD-r²SCAN": 0.31, "HISS": 0.25, "r²SCAN": 0.22}, "emitted_light_eV": {"HSE06": 0.87, "DD-r²SCAN": 1.16, "HISS": 1.08, "r²SCAN": 0.8}, "its_width_at_0_K_eV": {"HSE06": 0.53, "DD-r²SCAN": 0.54, "HISS": 0.56, "r²SCAN": 0.5}, "doubts_on_the_cross_section": "An attractive centre often captures much faster through its hydrogen-like states.", "direct_multiphonon_cross_section_at_300_K_cm²": {"HSE06": 2.7e-15, "DD-r²SCAN": 2.4e-16, "HISS": 6.5e-16, "r²SCAN": 4.5e-15}, "its_range_among_the_hybrids_in_decades": 1.1, "in_HSE06": {"coupling_eV_per_u½Å": 0.095, "coupling_taken_at": "N_O–W_In(+3)", "Sommerfeld_factor_at_300_K": 22.0, "coefficient_at_300_K_cm³_per_s": 6.8e-08, "cross_section_cm²": {"150 K": 1e-15, "450 K": 5.2e-15}, "its_activation_energy_near_300_K_eV": 0.04}}, "hole_capture": {"reaction": "N_O–W_In(+2) + h⁺ → N_O–W_In(+3)", "centre": "repulsive", "energy_released_eV": {"HSE06": 0.26, "DD-r²SCAN": 0.78, "HISS": 0.77, "r²SCAN": -0.38}, "barrier_on_the_curves_eV": {"DD-r²SCAN": 0.07, "HISS": 0.09}, "Marcus's_barrier_eV": {"HSE06": 0.21, "DD-r²SCAN": 0.07, "HISS": 0.1, "r²SCAN": 0.49}, "absorbed_light_that_frees_the_carrier_eV": {"HSE06": 1.73, "DD-r²SCAN": 2.36, "HISS": 2.46, "r²SCAN": 0.87}, "doubts_on_the_cross_section": "A point charge overstates the repulsion of so heavy or weakly screened a carrier.", "direct_multiphonon_cross_section_at_300_K_cm²": {"HSE06": "under 1e-24", "DD-r²SCAN": "under 1e-24", "HISS": "under 1e-24", "r²SCAN": "under 1e-24"}, "in_HSE06": {"coupling_eV_per_u½Å": 0.0072, "coupling_taken_at": "N_O–W_In(+3)", "Sommerfeld_factor_at_300_K": 2.3e-10}}, "agreement_between_methods": {"the_level_lies": {"in the gap's lower half": "HSE06, DD-r²SCAN and HISS", "outside the gap": "r²SCAN"}, "the_lower_barrier_on_the_curves_is": {"the electron's": "HSE06 and r²SCAN", "the hole's": "DD-r²SCAN and HISS"}, "the_electron's_capture_is": {"inverted": "HSE06, DD-r²SCAN, HISS and r²SCAN"}, "the_hole's_capture_is": {"not inverted": "HSE06, DD-r²SCAN, HISS and r²SCAN"}, "range_of_λ_among_the_hybrids_as_percent_of_its_mean": 16}, "atoms_in_HSE06": {"orbital_that_takes_the_carrier": "By Löwdin's projections at x = 0.5 and one k-point, which can make like atoms differ, it has 50% on N1 (mostly p), 13% on O1 (mostly p), 12% on O4 (mostly p) and 6% on W1 (mostly d), and 2% on the half of the atoms that is furthest from the defect.", "bonds_and_near_distances_that_change_most_Å_from_+3_to_+2": ["O5–W1 2.096 → 2.314", "In3–N1 2.576 → 2.394", "O1–In5 2.463 → 2.289", "In4–O4 2.334 → 2.170", "O4–W1 2.041 → 2.178", "N1–W1 1.913 → 1.783"], "columns": "atom | place at x = 0, in Å from the defect's middle | move to x = 1, in Å | moments at x = 0 and 1, in μB | Bader charges likewise", "nearest_atoms": ["N1 | 0.43 -0.75 -0.41 | 0.10 0.03 -0.06 | 0.69 0.00 | -1.11 -1.40", "W1 | -0.43 0.75 0.41 | 0.08 -0.16 -0.05 | -0.03 0.00 | 3.09 2.99", "O1 | -1.33 -0.69 1.21 | -0.11 0.03 0.10 | 0.13 0.00 | -1.18 -1.25", "O2 | -1.81 1.35 -0.74 | 0.07 -0.11 -0.05 | -0.01 0.00 | -1.23 -1.25", "O3 | 0.94 1.34 1.56 | 0.00 -0.09 0.00 | 0.00 0.00 | -1.24 -1.24", "O4 | 0.70 1.74 -0.97 | 0.03 0.21 0.02 | 0.09 0.00 | -1.26 -1.32", "O5 | -1.56 1.85 1.79 | -0.03 0.07 0.00 | -0.01 0.00 | -1.30 -1.32", "In1 | -0.11 -2.22 -2.17 | 0.02 0.02 0.01 | 0.01 0.00 | 1.96 1.96", "In2 | 2.14 -2.19 0.43 | 0.00 0.01 -0.02 | 0.01 0.00 | 1.96 1.96", "In3 | 2.23 0.37 -1.87 | -0.07 0.02 0.05 | 0.03 0.00 | 1.96 1.96", "In4 | 2.17 2.94 0.38 | -0.04 0.02 -0.03 | 0.00 0.00 | 1.98 1.98", "In5 | -3.01 0.39 2.64 | 0.04 0.02 -0.02 | 0.00 0.00 | 1.98 1.98"]}, "curves_in_HSE06": {"columns": "x | Q in u½Å | the cell's energy in eV above its own minimum, of N_O–W_In(+3) | of N_O–W_In(+2). Brackets mark a point that the curve leaves out, as one charge's electrons are changing their state there or before it, and a dash one that wasn't obtained.", "points": ["-1.44 | -4.92 | 2.615 | –", "-1.08 | -3.71 | 1.418 | (4.318)", "-0.73 | -2.51 | 0.619 | (3.268)", "-0.38 | -1.28 | 0.155 | 2.218", "0.00 | 0.00 | 0.000 | 1.246", "0.25 | 0.86 | 0.063 | 0.727", "0.50 | 1.71 | 0.243 | 0.335", "0.75 | 2.57 | 0.522 | 0.086", "1.00 | 3.42 | (0.835) | 0.000", "1.32 | 4.52 | (1.003) | 0.151", "1.63 | 5.60 | – | 0.610", "1.95 | 6.68 | – | 1.407", "2.28 | 7.82 | – | 2.604"]}, "host_crystal": {"primitive_cell_Å": ["5.0785 5.0785 5.0785", "5.0785 -5.0785 -5.0785", "-5.0785 5.0785 -5.0785"], "supercell_matrix": [[-1, 1, 0], [-1, -1, -2], [-1, -2, -1]], "nearest_image_Å": 14.4, "means_over_directions_in_r²SCAN": {"optical_permittivity": 4.31, "static_permittivity": 10.5, "mean_longitudinal_optical_phonon_meV": 70}, "masses_of_one_band_and_valley_in_HSE06": {"electron": {"density_of_states": 0.22, "harmonic_mean": 0.22}, "hole": {"density_of_states": 5.0, "harmonic_mean": 4.4}}}, "notes_on_the_results": {"notes_with_values_in_HSE06_unless_they_name_another_method": ["N_O–W_In(+3) is never the lowest charge (a negative U), by at least 0.30 eV: +4 and +2 are equal at 0.56 eV from the valence band's edge.", "In r²SCAN the level lies outside the gap, so one of the two charges would give up its carrier to a band.", "With no defect, this host traps two holes in HSE06 as an O–O bond, and this level is little deeper than that, if at all. "]}, "run_times": ["HSE06 relaxation and search for lower electronic states in our DFT code, 3 runs (160 atoms): 25 to 31 s each on one H100.", "HSE06 in our DFT code: both charges' relaxations, the points of both curves, and the searches for lower electronic states (160 atoms): 206 s on one H100.", "HSE06 relaxation of the perfect supercell, and band edges in the primitive cell, in our DFT code (160 atoms): 18 s on one H200.", "HSE06 electron–phonon couplings with the band edges in our DFT code (160 atoms): 253 s on one H100.", "DD-r²SCAN in our DFT code: both charges' relaxations, the points of both curves, and the searches for lower electronic states (160 atoms): 265 s on one H100.", "DD-r²SCAN relaxation of the perfect supercell, and band edges in the primitive cell, in our DFT code (160 atoms): 17 s on one H100.", "HISS in our DFT code: both charges' relaxations, the points of both curves, and the searches for lower electronic states (160 atoms): 260 s on one H100.", "HISS relaxation of the perfect supercell, and band edges in the primitive cell, in our DFT code (160 atoms): 38 s on one H200.", "r²SCAN in our DFT code: both charges' relaxations, the points of both curves, and the searches for lower electronic states (160 atoms): 1,310 s on 32 vCPUs (AMD EPYC 9755).", "r²SCAN relaxation of the perfect supercell, and band edges in the primitive cell, in our DFT code (160 atoms): 28 s on 32 vCPUs (AMD EPYC)."]}